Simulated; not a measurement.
{"formula": "TiFeCo6", "space_group": "P4/mmm", "property": "magnetic ground state among collinear orders", "method": {"name": "r²SCAN", "program": "dft", "known_error": "On metals of V to Ni other than oxides and halides in our tests, it told rightly whether a magnet has a net moment or is an antiferromagnet in 82 of 96, made strong magnets' net moments 14% too large on average, and gave moments to 13 of 22 that have no magnetic order. Its competing phases and elements may have used any of our builds. Put on one zero, their energies agreed within 0.13 meV per atom in nine of ten, but about one magnetic run in fifty ended in another state."}, "notes": ["The moments are spins alone, and a site's is that within a sphere whose radius is about 0.4 of its atom's shortest bond.", "A label such as Co1 counts that element's sites, in the structure's order.", "Moments that are too large can reverse the polarisation's sign, as they do in iron.", "r²SCAN puts the magnetic metals Cr, Fe and Co too low in energy beside many of their compounds, so one that has been made can seem unstable, most of all where that element is among its competing phases.", "In our tests r²SCAN made most magnetic metals' net moments too large, a few by over half. A weak moment can be several times too large, and even a large one may not be real."], "caution": "Some of these results are doubtful; see the notes after them.", "values": {"magnetic_order": "ferrimagnetic", "kind_of_order_is_decided_in_this_method": true, "net_moment_μB_per_formula_unit": 11.32, "magnetisation_T": 1.45, "site_moments_μB": {"Ti": -0.7, "Fe": 3.02, "Co1": 1.65, "Co2": 1.67}, "spin_polarisation_at_fermi_level_percent": -71, "list_of_orders": [{"order": "parallel spins on Fe, Co1 and Co2 with Ti opposed", "energy_meV_per_magnetic_atom": 0}, {"order": "spins opposed in none of the Co2–Co2 pairs at 2.47 Å, none of the Co2–Fe pairs at 2.50 Å, all of the Co1–Fe pairs at 2.53 Å and none of the Fe–Fe pairs at 3.57 Å", "energy_meV_per_magnetic_atom": 147}, {"order": "spins opposed in all of the Co2–Co2 pairs at 2.47 Å, half of the Co2–Fe pairs at 2.50 Å, none of the Co1–Fe pairs at 2.53 Å and none of the Fe–Fe pairs at 3.57 Å", "energy_meV_per_magnetic_atom": 168}, {"order": "Co opposed to Fe (spins opposed in none of the Co2–Co2 pairs at 2.47 Å, all of the Co2–Fe pairs at 2.50 Å, all of the Co1–Fe pairs at 2.53 Å and none of the Fe–Fe pairs at 3.57 Å) (1.3 μB on Co)", "energy_meV_per_magnetic_atom": 233}]}, "structure": {"cell": {"a": 5.051, "c": 3.571}, "sites": [["Ti", "1a", 0, 0, 0], ["Fe", "1c", 0.5, 0.5, 0], ["Co", "2f", 0, 0.5, 0], ["Co", "4k", 0.2553, 0.2553, 0.5]], "relaxed_in": "r²SCAN", "starting_structure": "a calculated one from the Alexandria database"}, "ground_state": {"method": "r²SCAN", "program": "dft", "energy_above_hull_meV_per_atom": 85}, "notes_on_the_results": {"notes": ["By their coarse meshes of k-points, the list's energies can be several meV off.", "The polarisation is averaged over about 0.1 eV, and is negative since it favours the minority spin.", "This is the lowest state found from 18 collinear starts. The list's distances and energies, per Fe or Co atom, are from rougher runs with fewer k-points, on the structure relaxed from parallel spins. The list leaves out further states, from +177 up."]}}